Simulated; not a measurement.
{"formula": "InSnO2F", "space_group": "P4mm", "property": "Bader charges", "method": {"name": "r²SCAN+rVV10, with Bader's analysis of the density", "program": "our DFT code", "known_error": "In our tests on over 100 crystals, our DFT code's and VASP's mean charges of an element differed by 0.01 e in the median, and by about 0.3 e at most, in perchlorates, where our DFT code's match a calculation with all the electrons."}, "notes": ["A Bader charge is not an oxidation state: in a salt it's usually smaller, and in an alloy it also counts how the atoms share the space.", "Our own script averages the atoms' charges, and gives any maximum of the density on a bond between two like atoms of a non-metal or metalloid to those atoms.", "The values leave out spin–orbit coupling.", "The remaining notes are on the crystal's structure and ground state.", "The gap of an oxide of Zn, Cd, In or tetravalent Sn in r²SCAN+rVV10 is often half the real one."], "values": {"mean_charges_e": {"In": 1.99, "Sn": 1.44, "O": -1.31, "F": -0.82}, "mean_basin_volumes_Å3": {"In": 12.8, "Sn": 22.1, "O": 13.6, "F": 13.9}}, "structure": {"cell": {"a": 3.966, "c": 4.829}, "sites": [["In", "1a", 0, 0, 0], ["Sn", "1b", 0.5, 0.5, 0.3931], ["O", "2c", 0.5, 0, 0.1491], ["F", "1a", 0, 0, 0.5771]], "relaxed_in": "r²SCAN+rVV10", "starting_structure": "a calculated one from the Open Quantum Materials Database"}, "ground_state": {"method": "r²SCAN+rVV10", "program": "our DFT code", "energy_above_hull_meV_per_atom": 100, "magnetic_order": "none"}, "run_times": {"this_property": ["Our DFT code, r²SCAN+rVV10 single point with Bader charges (5 atoms, 490 k-points): 9 s on 4 vCPUs (AMD EPYC)."]}}